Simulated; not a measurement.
{"formula": "CsHg2", "space_group": "Imma", "property": "electric field gradients and quadrupole couplings", "method": {"name": "r²SCAN", "program": "our DFT code", "known_error": "These runs use's own PAW data, which differ from the ground state's."}, "notes": ["The gradients are for atoms at rest. Vzz is the tensor's principal value of largest size. A coupling is the size of eQVzz/h, for the isotope's tabulated quadrupole moment Q (Stone, IAEA, INDC(NDS)-0833, 2021).", "Spin–orbit coupling is left out, which can move the gradients at and beside Hg. In our tests it moved some heavy elements' by next to nothing, and Bi's in Bi₂Se₃ by over half.", "We haven't compared a gradient at Hg with measurement, so the known error doesn't cover it."], "caution": "Some of these results are doubtful; see the notes after them.", "structure": {"cell": {"a": 5.642, "b": 8.744, "c": 9.32}, "sites": [["Cs", "4e", 0, 0.25, 0.0572], ["Hg", "8h", 0, 0.0716, 0.6686]], "relaxed_in": "r²SCAN", "starting_structure": "a calculated one from the Materials Project"}, "values": {"sites": {"Cs": {"Vzz_1e21_V_per_m2": 1.41, "asymmetry": 0.4, "isotope": "133Cs", "quadrupole_coupling_size_MHz": 0.117, "highest_NQR_line_MHz": 0.025}, "Hg": {"Vzz_1e21_V_per_m2": 9.32, "asymmetry": 0.85, "Vzz_axis": "at 49° to its shortest bond (to Hg)", "isotope": "201Hg", "quadrupole_coupling_size_MHz": 87.3, "highest_NQR_line_MHz": 48.6}}}, "ground_state": {"method": "r²SCAN", "program": "our DFT code", "energy_above_hull_meV_per_atom": 0, "magnetic_order": "none"}, "notes_on_the_results": {"notes": ["At Cs, a coarser mesh of k-points may change the gradient by up to a quarter, or by 0.04 × 10²¹ V/m² where it is small.", "Where the asymmetry is near 1, Vzz's sign and axis say little.", "The remaining notes are on the crystal's structure and ground state.", "An estimate puts this formula's other structure higher. It rests on a stored DFT result in VASP's r²SCAN, shifted by a fit to the scale of our DFT code's r²SCAN. Only the shift depends on a structure that a learned potential relaxed."]}, "run_times": {"this_property": ["Our DFT code, r²SCAN single point with electric field gradients (6 atoms, 2,048 k-points): 90 s on 4 vCPUs (Intel Xeon).", "Our DFT code, r²SCAN single point with electric field gradients on a coarser k-mesh as a check (6 atoms, 864 k-points): 22 s on 4 vCPUs (Intel Xeon).", "Together these used 7.5 vCPU-minutes."]}}